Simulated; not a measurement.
{"formula": "CaMg3Zn4", "space_group": "Pmma", "property": "optical response and colour of a metal", "method": {"name": "r²SCAN", "program": "dft", "known_error": "In our tests on 21 metals, its reflectance near 633 nm missed the measured one by 4 percentage points in the median, but by 19 to 28 in copper, TiN and AuAl₂, and in an earlier test by 38 in VN."}, "notes": ["The spectrum is that of independent particles, without local fields or spin–orbit coupling. The free electrons' damping isn't calculated, but taken as 0.1 eV. The transitions between bands are smeared by 0.1 eV, and their lifetimes, which would smooth peaks and dips, are left out.", "A reflectance is a flat surface's at normal incidence, and the colour is that of its mirror reflection in daylight. They and ε are means over polarisations. The film is free-standing and has that mean ε, and the sunlight is AM1.5G. The sphere is far smaller than the wavelength, and a value for a range is a mean over photon energy.", "The lowest plasmon is taken as the first energy at which ε₁ rises through zero with an ε₂ under 2, or under 5 if that zero is sharp. The strongest peak of energy loss can lie far higher. Over 8 eV ε₁ often grazes zero, so the plasmon can be many eV wide, and another zero could have counted. Its energy hasn't been tested against measurement."], "values": {"unscreened_plasma_energy_of_free_electrons_eV": 5.74, "least_unscreened_plasma_energy_over_polarisations_eV": 5.45, "polarisation_of_plasmon_and_onset": "none, as they are those of the mean ε", "lowest_plasmon_eV": 11.36, "interband_onset_eV": null, "reflectance_percent": {"450 nm": 78, "550 nm": 81, "633 nm": 81, "650 nm": 81}, "permittivity_at_633_nm": {"ε1": -24, "ε2": 16}, "interband_ε2": {"0.5 eV": 148, "0.75 eV": 76, "1 eV": 48, "1.25 eV": 32, "1.5 eV": 24, "2 eV": 15, "3 eV": 5.7, "5 eV": 3.1}, "plasmonic_quality_−ε1/ε2_at_633_nm": 1.5, "colour_CIELAB": {"L*": 92, "a*": 0, "b*": 2, "C*": 2}, "sunlight_absorbed_by_an_opaque_piece_percent": 18, "daylight_through_a_10_nm_film_percent": 24, "width_of_hyperbolic_range_eV": 0.0, "absorption_of_a_small_sphere_in_water_um2_per_um3": {"400 to 700 nm": 12, "700 to 1350 nm": 2.2}, "mean_interband_ε2_from_800_to_2500_nm": 57}, "structure": {"cell": {"a": 9.289, "b": 6.658, "c": 5.037}, "sites": [["Ca", "2a", 0, 0, 0], ["Mg", "2b", 0, 0.5, 0], ["Mg", "2e", 0.25, 0, 0.4684], ["Mg", "2f", 0.25, 0.5, 0.3521], ["Zn", "4h", 0, 0.2864, 0.5], ["Zn", "4k", 0.25, 0.2944, 0.8488]], "relaxed_in": "r²SCAN", "starting_structure": "a calculated one from the Alexandria database"}, "ground_state": {"method": "r²SCAN", "program": "dft", "energy_above_hull_meV_per_atom": 89, "magnetic_order": "none"}, "notes_on_the_results": {"notes": ["The free electrons' plasma energy is 5.74 eV (6.0 along a, 5.7 along b and 5.5 along c). With the transitions between bands, the lowest plasmon lies at 11.36 eV, where the mean ε₁ rises through zero and ε₂, with the free electrons' part, is 0.33.", "The mean ε₂ of the transitions between bands is already over 1 at 0.3 eV, the lowest energy that is looked at, so no onset is given. A clear window, in which it stays under 1 just above the plasmon, is looked for only where the plasmon lies under 5 eV.", "At 633 nm, depending on the polarisation, it reflects 83% along a, 76% along b and 84% along c, a contrast of 8 points.", "The absorption of a small sphere of it in water has no strong, clear peak between 0.5 and 5 eV, but rises to 171 μm² per μm³ by 5 eV. The sphere's plasmon needs ε₁ near −3.5 and a small ε₂."]}, "run_times": {"this_property": ["r²SCAN single point with independent-particle optics (16 atoms, 210 k-points, 105-point k-mesh for the optics, 190 bands, k·p interpolation between the k-points): 59 s on 16 vCPUs (Intel Xeon)."]}}